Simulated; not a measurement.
{"formula": "ZnF6", "space_group": "P-1", "property": "spin–orbit splittings at the band edges", "method": {"name": "r²SCAN with spin–orbit coupling", "program": "dft", "known_error": "In our tests on 11 semiconductors with no atom heavier than tellurium, r²SCAN's split-off energies were typically 5% under the measured ones (in Carrier and Wei, arXiv:cond-mat/0403409), while its gaps are usually too narrow, and its spin splittings have had only one test against measurement (Sakano et al., arXiv:1205.3005)."}, "notes": ["The bands, and so the gap, were made self-consistent with spin–orbit coupling, with no atom moved.", "The crystal has an inversion, which with time reversal keeps every level twofold, so no band's spins are split.", "Coordinates of k are in the reciprocal axes of the conventional cell.", "The remaining notes are on the crystal's structure and ground state.", "The gap of a halide in r²SCAN+rVV10 is typically 25 to 35% too narrow, by our tests."], "structure": {"cell": {"a": 2.973, "b": 5.263, "c": 5.684, "alpha": 98.42, "beta": 95.73, "gamma": 88.01}, "sites": [["Zn", "1a", 0, 0, 0], ["F", "2i", 0.0073, 0.6518, 0.2012], ["F", "2i", 0.2021, 0.7259, 0.4423], ["F", "2i", 0.4742, 0.839, 0.812]], "relaxed_in": "r²SCAN+rVV10", "starting_structure": "a calculated one from the Alexandria database"}, "values": {"r²SCAN_gap_without_the_coupling_eV": 1.75, "r²SCAN_gap_with_the_coupling_eV": 1.75, "valence_top_at": "zone-boundary point k = (0, 0.5, 0)", "conduction_bottom_at": "zone-boundary point k = (0, 0, 0.5)", "valence_spin_splitting_meV": 0, "valence_spin_splitting_coefficient_α_eV_Å": 0, "conduction_spin_splitting_meV": 0, "conduction_spin_splitting_coefficient_α_eV_Å": 0}, "ground_state": {"method": "r²SCAN+rVV10", "program": "dft", "energy_above_hull_meV_per_atom": 125, "magnetic_order": "none"}, "notes_on_the_results": {"notes": ["Without the coupling, neither edge is a threefold level that lies clear of the other bands, so no split-off energy is given."]}, "run_times": {"this_property": ["r²SCAN single point, 2 runs (7 atoms): 6 s (112 k-points) and 13 s (448 k-points) on 4 vCPUs (AMD EPYC).", "r²SCAN single point with band energies, 2 runs (7 atoms, 112 k-points): 5 s (bands at 59 k-points) and 13 s (bands at 293 k-points) on 4 vCPUs (AMD EPYC).", "r²SCAN+SOC single point with band energies (7 atoms, 112 k-points, with a search for the band edges over many further k-points): 7 s on 16 vCPUs (AMD EPYC).", "Together these used 4.3 vCPU-minutes."]}}